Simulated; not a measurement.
{"formula": "AgBiSe2", "space_group": "R-3m", "property": "self-trapping of a carrier as a small polaron", "of": {"carrier": "hole"}, "method": {"name": "r²SCAN supercell at one k-point, searched from several distortions in PBEsol, with the carrier's self-interaction avoided by taking its energy from an orbital of the distorted, neutral cell and its forces from a run with a twentieth of it", "program": "VASP 6.6.1, with our DFT code for the permittivities", "known_error": "In 34 cases in oxides and halides, of which only three were free holes, it agreed with measurement on whether a carrier traps itself."}, "notes": ["A starting distortion around a single atom was calculated for Se, Ag and Bi.", "The values leave out spin–orbit coupling.", "The remaining notes are on the crystal's structure and ground state.", "A measured crystal that otherwise matches it is reported with a distortion to a lower symmetry, which the calculated one lacks.", "r²SCAN puts Cu's and Ag's filled d levels too high, so such a compound's gap is typically 0.6 to 1.1 eV too narrow, and can close.", "With spin–orbit coupling a gap in r²SCAN is usually too narrow, so it needn't be nearer the real one than the gap without."], "caution": "The crystal's structure or ground state is in some doubt; see the notes after the results.", "values": {"trapping_energy_eV": 0.0}, "structure": {"cell": {"a": 4.171, "c": 19.801}, "sites": [["Ag", "3a", 0, 0, 0], ["Bi", "3b", 0, 0, 0.5], ["Se", "6c", 0, 0, 0.2538]], "relaxed_in": "r²SCAN", "starting_structure": "a measured one from the Crystallography Open Database"}, "ground_state": {"method": "r²SCAN", "program": "our DFT code", "energy_above_hull_meV_per_atom": 0, "magnetic_order": "none"}, "notes_on_the_results": {"notes": ["The supercell has 48 atoms, and its images lie 10.9 Å apart. In that cell, at one mean-value k-point, away from Γ, VASP relaxed five starting distortions with PBEsol, in which none bound the hole, and then the likeliest of them with r²SCAN. In r²SCAN, at that k-point, the undistorted cell's highest filled orbital is 55% on Se, 29% on Ag and 16% on Bi, counting only what lies within spheres about the atoms.", "No self-trapped hole was found. From the likeliest starting structure it spread too far to count as localised in both functionals, even when the forces that it exerts on the atoms were artificially increased. So the trapping energy is given as 0. A large polaron, wider than the cell, isn't ruled out.", "The remaining notes are on the crystal's structure and ground state.", "The crystal's relaxation began in space group P-3m1 with 12 atoms in the primitive cell, and ended within 0.03 Å of the higher symmetry of space group R-3m.", "Learned potentials relaxed some other structures of this formula and put them higher, and DFT didn't calculate them, so one may still be lower."]}, "run_times": {"this_property": ["Our DFT code, r²SCAN DFPT Γ-point phonons, permittivity and Born charges with their ground state (4 atoms, 256 k-points, 1,372-point k-mesh for the density and further k-points of its own for the field's response): 53 s on 16 vCPUs (AMD EPYC)."]}}